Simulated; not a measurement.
{"formula": "RaBeH4", "space_group": "Ama2", "property": "refractive index and optical absorption", "method": {"name": "r²SCAN by independent particles, moved to HSE06's gap, without excitons, local fields, phonons or spin–orbit coupling", "program": "dft", "known_error": "In our tests on 54 crystals with direct gaps over 1.2 eV, it missed the refractive index measured below the gap by 3% on average, while Abbe numbers were about a quarter too high, and absorption near the edge was often only half the measured."}, "notes": ["Coordinates of k are in the reciprocal axes of the conventional cell.", "The remaining notes are on the crystal's structure and ground state.", "Nearly all the compounds of Ra from which the hull is built are copies of like elements' compounds, so a missing competing phase is likelier than usual.", "The gap in r²SCAN is typically 20 to 30% too narrow, by our tests."], "structure": {"cell": {"a": 8.824, "b": 8.693, "c": 4.543}, "sites": [["Ra", "4a", 0, 0, 0], ["Be", "4b", 0.25, 0.1391, 0.4625], ["H", "4b", 0.25, 0.1463, 0.1502], ["H", "4b", 0.25, 0.478, 1.0464], ["H", "8c", 0.1081, 0.2029, 0.5608]], "relaxed_in": "r²SCAN", "starting_structure": "a guess, made by putting other elements into another crystal's structure, with its cell estimated from like compounds, by learned potentials and a fit to DFT's volumes"}, "values": {"refractive_index_at_long_wavelengths": 1.81, "electronic_permittivity": 3.27, "refractive_index_at_589_nm": 1.85, "refractive_index_at_589_nm_by_polarisation": {"along a": 1.87, "along b": 1.84, "along c": 1.85}, "birefringence_at_long_wavelengths": 0.03, "birefringence_at_589_nm": 0.032, "abbe_number": 27, "onset_of_direct_absorption_at_1_per_μm_eV": 4.82, "onset_above_band_gap_eV": 0.09, "onset_of_direct_absorption_at_10_per_μm_eV": 5.37, "direct_absorption_at_589_nm_per_μm": 0, "efficiency_of_an_ideal_solar_cell_0.5_μm_thick_by_direct_absorption_percent": 0.0}, "ground_state": {"method": "r²SCAN", "program": "dft", "energy_above_hull_meV_per_atom": 0, "magnetic_order": "none"}, "notes_on_the_results": {"notes": ["Every transition is moved up by 0.64 eV, which makes the least direct gap 4.79 eV, as in HSE06. The band gap in HSE06 is 4.73 eV, and without phonons nothing is absorbed between the two.", "The transition across r²SCAN's least direct gap, at the zone-boundary point k = (0, 0.5, 0.5), is allowed: its Kane energy 2|p|²/m is 1.37 eV, as a mean over polarisations (0.00 along a, 3.0 along b and 1.1 along c).", "Some polarisation reaches 1 per μm at 4.79 eV, and at 5.35 eV all of them do, a spread of 0.56 eV. By axis, it is first reached at 5.35 eV along a, 4.79 eV along b and 4.83 eV along c.", "Up to 12 eV, the mean ε₂, smoothed by 0.1 eV, has peaks of 5.0 at 6.4 eV and 4.4 at 7.7 eV.", "The onsets share the error of HSE06's gap. In our tests on crystals other than halides to which it gave 4 to 6 eV, HSE06 missed 14 measured band gaps by 0.4 eV on average, nearly always too narrow, and 28 edges of absorption by as much, either way."]}, "run_times": {"this_property": ["HSE06 single point with band energies (12 atoms, 32 k-points, bands at 3 k-points): 10 s on 16 vCPUs (Intel Xeon).", "r²SCAN single point with independent-particle optics, 2 runs (12 atoms, 108 k-points): 17 s (1 k-point for the optics, 32 empty bands) and 2.3 min (48 empty bands, k·p interpolation between the k-points) on 4 vCPUs (Intel Xeon).", "Together these used 13 vCPU-minutes."]}}